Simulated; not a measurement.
{"formula": "Th3NbN6", "space_group": "Cmc2_1", "property": "magnetic ground state among collinear orders", "method": {"name": "r²SCAN", "program": "dft", "known_error": "On metals with no moment on V to Ni or in an f shell in our tests, it told rightly whether a magnet has a net moment or is an antiferromagnet in 4 of 7, gave moments to 7 of 18 that have no magnetic order, and made weak magnets' moments several times too large. Its competing phases and elements may have used any of our builds. Put on one zero, their energies agreed within 0.13 meV per atom in nine of ten, but about one magnetic run in fifty ended in another state."}, "notes": ["The moments are spins alone, and a site's is that within a sphere whose radius is about 0.4 of its atom's shortest bond.", "A label such as N1 counts that element's sites, in the structure's order.", "The values with spin–orbit coupling rest on a further run, with no atom moved and the spins started along c. All the others leave it out."], "caution": "Some of these results are doubtful; see the notes after them.", "values": {"magnetic_order": "ferromagnetic", "kind_of_order_is_decided_in_this_method": true, "net_moment_μB_per_formula_unit": 0.97, "magnetisation_T": 0.07, "site_moments_μB": {"N1": 0.13, "N2": 0.05, "N3": 0.06, "N4": 0.27}, "spin_polarisation_at_fermi_level_percent": -74, "with_spin_orbit": {"sizes_of_spin_moments_μB": {"N": {"from": 0.05, "to": 0.22}}, "net_spin_moment_μB_per_formula_unit": 0.82}, "without_it_on_the_same_k_points": {"sizes_of_spin_moments_μB": {"N": {"from": 0.05, "to": 0.27}}, "net_spin_moment_μB_per_formula_unit": 0.97}, "list_of_orders": [{"order": "parallel spins", "energy_meV_per_magnetic_atom": 0}, {"order": "spins opposed in all of the N4–N4 pairs at 6.19 Å", "energy_meV_per_magnetic_atom": 5.8}, {"order": "spins opposed in half of the N4–N4 pairs at 6.19 Å", "energy_meV_per_magnetic_atom": 6.4}, {"order": "no moments", "energy_meV_per_magnetic_atom": 8.9}]}, "structure": {"cell": {"a": 9.457, "b": 11.886, "c": 5.766}, "sites": [["Th", "4a", 0, 0.1053, 0], ["Th", "8b", 0.1953, 0.3932, 0.0318], ["Nb", "4a", 0, 0.3063, 0.5677], ["N", "4a", 0, 0.2873, 0.2196], ["N", "4a", 0, 0.4524, 0.7092], ["N", "8b", 0.1527, 0.2379, 0.7366], ["N", "8b", 0.1587, 0.01, 0.2723]], "relaxed_in": "r²SCAN", "starting_structure": "a calculated one from the Alexandria database"}, "ground_state": {"method": "r²SCAN", "program": "dft", "energy_above_hull_meV_per_atom": 69}, "notes_on_the_results": {"notes": ["By their coarse meshes of k-points, the list's energies can be several meV off.", "The polarisation is averaged over about 0.1 eV, and is negative since it favours the minority spin.", "DFT often gives a metal weak moments that the real one lacks, so this one's may not be real.", "This is the lowest state found from 16 collinear starts. The list's distances and energies, per magnetic atom, are from rougher runs with fewer k-points, on the structure relaxed from parallel spins. With the two compared states relaxed and with the full k-points, the best other state lies 5.6 meV per magnetic atom higher. The atoms that count as magnetic here are 1/3 of the N.", "The majority spin has a gap of 2.85 eV, with the Fermi level within 0.05 eV of its lower edge."]}}